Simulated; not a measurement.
{"formula": "Ba3SnI8", "space_group": "C222", "property": "Mössbauer parameters", "of": {"nucleus": "119Sn"}, "method": {"name": "r²SCAN+rVV10", "program": "dft", "known_error": "In our tests its isomer shifts missed 27 measured ones by 0.12 mm/s on average, and its splittings were typically a quarter off, and too large for tin(II)."}, "notes": ["The parameters are for atoms at rest. Velocities are for the γ ray of 23.87 keV. The splitting has the sign of eQVzz, for the excited level's tabulated quadrupole moment Q of −132 mb (Stone, IAEA, INDC(NDS)-0833, 2021).", "The isomer shift is against CaSnO₃ or SnO₂, from the density at the nucleus by a straight line that is fitted to the measured shifts of 27 sites. How well it ranks similar crystals hasn't been tested.", "Spin–orbit coupling is left out, which can move the gradients at and beside Sn and I. In our tests it moved some heavy elements' by next to nothing, and Bi's in Bi₂Se₃ by over half.", "The remaining notes are on the crystal's structure and ground state.", "The gap of a halide in r²SCAN+rVV10 is typically 25 to 35% too narrow, by our tests.", "With spin–orbit coupling a gap in r²SCAN+rVV10 is usually too narrow, so it needn't be nearer the real one than the gap without."], "values": {"sites": {"Sn": {"isomer_shift_mm_per_s": 4.05, "quadrupole_splitting_mm_per_s": 0.06, "Vzz_1e21_V_per_m2": -0.73, "asymmetry": 0.05, "Vzz_axis": "along b (towards a neighbouring I)"}}}, "structure": {"cell": {"a": 9.441, "b": 13.67, "c": 9.75}, "sites": [["Ba", "2a", 0, 0, 0], ["Ba", "4k", 0.25, 0.25, 0.7462], ["Sn", "2d", 0, 0, 0.5], ["I", "4g", 0, 0.251, 0], ["I", "4h", 0, 0.233, 0.5], ["I", "8l", 0.2402, -0.0012, 0.7331]], "relaxed_in": "r²SCAN+rVV10", "starting_structure": "a calculated one from the Alexandria database"}, "ground_state": {"method": "r²SCAN+rVV10", "program": "dft", "energy_above_hull_meV_per_atom": 111, "magnetic_order": "none"}, "notes_on_the_results": {"notes": ["By Löwdin's projections, Sn's valence shell holds 1.97 s and 1.64 p electrons, of which the p orbital along the axis of Vzz holds 0.55 electrons, and the two across it 0.54 each on average. These counts move charge from anions to cations, so they compare only between sites with like neighbours, and to about 0.03 electron. In our tests an imbalance of under 0.2 electron followed the gradient poorly. In a few test crystals an s electron was worth about +3.6 mm/s of shift, and a p electron −0.4."]}, "run_times": {"this_property": ["r²SCAN+rVV10 single point with electric field gradients (12 atoms, 60 k-points): 61 s on 4 vCPUs (Intel Xeon).", "r²SCAN+rVV10 single point (12 atoms, 60 k-points): 91 s on 4 vCPUs (Intel Xeon).", "Together these used 10 vCPU-minutes."]}}